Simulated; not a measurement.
{"formula": "BaZnGa2Si", "space_group": "Imm2", "property": "surface energy and work function", "of": {"face": "(0 0 1)", "terminations": ["Ba, with Si at 1.27 Å beneath it as cut", "Ga, with ZnGa at 1.34 Å beneath it as cut"]}, "method": {"name": "r²SCAN on a slab", "program": "dft", "known_error": "In our r²SCAN tests, work functions were 0.2 eV too low on average and up to 0.7 (37 faces of 16 crystals), and five elements' mean surface energies within 21% of measurement; compounds' are untested."}, "notes": ["The surface stress is rough: in our test on one face of a metal, it went from 0.8 to 1.9 N/m with the mesh and the thickness.", "The cut breaks 29.2 Ba–Ga (3.45 Å), 9.7 Ba–Zn (3.45 Å) and 4.9 Ga–Si (2.53 Å) bonds per nm², for the two new faces together.", "The slab's two sides differ, so its energy and stress are their means, and any pair of numbers is in the order of the terminations.", "The slab is bare and stoichiometric. A learned potential (PET-OMat) chose its cut and starting positions, from which r²SCAN relaxed it, with its middle held. A reconstruction may have been missed, and no other thickness was tried."], "caution": "Some of these results are doubtful; see the notes after them.", "values": {"mean_surface_energy_J_per_m2": 0.93, "work_function_eV": [1.83, 4.25], "mean_tensile_surface_stress_averaged_over_directions_N_per_m": 0.7, "outer_atoms_move_out_from_slab_middle_A": [{"Ba": -0.14}, {"Ga": -0.28}]}, "structure": {"cell": {"a": 4.535, "b": 4.535, "c": 10.406}, "sites": [["Ba", "2a", 0, 0, 0], ["Zn", "2b", 0, 0.5, 0.2496], ["Ga", "2a", 0, 0, 0.3786], ["Ga", "2b", 0, 0.5, 0.75], ["Si", "2a", 0, 0, 0.6219]], "relaxed_in": "r²SCAN", "starting_structure": "a calculated one from the Alexandria database", "slab": {"atoms": 30, "thickness_A": 15.6, "surface_cell": {"a": 4.54, "b": 9.07, "gamma": 90.0}}}, "ground_state": {"method": "r²SCAN", "program": "dft", "energy_above_hull_meV_per_atom": 28, "magnetic_order": "none"}, "notes_on_the_results": {"notes": ["Relaxing doubles the face's cell.", "It moves Ga atoms by up to 1.1 Å, so the values are of a face that has rearranged, and may no longer end as it was cut.", "Another cut of this face gives 0.95 J/m², as the mean of its two sides."]}, "run_times": {"this_property": ["The learned potential PET-OMat, first guess at the structure, which DFT may not use (5 atoms): 13 s on 4 vCPUs (AMD EPYC).", "The learned potential PET-OMat, screening and relaxations of candidate slabs, 3 runs (at most 112 atoms): from 43 s (1 face) to 1.9 min (12 faces) on 16 vCPUs, summing to 3.6 min.", "r²SCAN relaxation in a fixed cell, 5 runs (cell with vacuum): from 38 s (20 atoms, 64 k-points, 5 steps) to 2.0 min (30 atoms, 36 k-points, 6 steps) on 16 vCPUs (Intel Xeon), summing to 8.1 min.", "r²SCAN single point, 9 runs: from 40 s (20 atoms, 144 k-points, cell with vacuum) to 2.6 min (30 atoms, 81 k-points, cell with vacuum) on 16 vCPUs (Intel Xeon), summing to 12 min.", "r²SCAN single point (5 atoms, 1,944 k-points): 2.7 min on 4 vCPUs (Intel Xeon).", "Together these used 6.6 vCPU-hours.", "These runs were for 5 cuts of its faces together."]}}